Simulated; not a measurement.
{"formula": "Gd2Ge2O7", "space_group": "P-1", "property": "band gap", "method": {"name": "HSE06, without phonons or spin–orbit coupling", "program": "dft", "known_error": "In our tests on crystals other than halides to which it gave 4 to 6 eV, HSE06 missed 14 measured band gaps by 0.4 eV on average, nearly always too narrow, and 28 edges of absorption by as much, either way."}, "notes": ["The least direct gap is taken within one spin.", "HSE06 with spin–orbit coupling isn't set up here for magnets.", "Coordinates of k are in the reciprocal axes of the conventional cell.", "The remaining notes are on the crystal's structure and ground state.", "r²SCAN can choose the wrong magnetic order, or give one to a crystal that really has none."], "caution": "The crystal's structure or ground state is in some doubt; see the notes after the results.", "structure": {"cell": {"a": 6.842, "b": 6.842, "c": 12.448, "alpha": 96.01, "beta": 90.9, "gamma": 91.59}, "sites": [["Gd", "2i", 0.0438, 0.3341, 0.1146], ["Gd", "2i", 0.1157, 0.1093, 0.3614], ["Gd", "2i", 0.3141, 0.8349, 0.1131], ["Gd", "2i", 0.3872, 0.1801, 0.633], ["Ge", "2i", 0.1298, 0.6353, 0.3791], ["Ge", "2i", 0.1638, 0.1403, 0.8844], ["Ge", "2i", 0.3804, 0.7042, 0.5962], ["Ge", "2i", 0.4904, 0.6559, 0.827], ["O", "2i", 0.0001, 0.6664, 0.0808], ["O", "2i", 0.0057, 0.0242, 0.1865], ["O", "2i", 0.0534, 0.2094, 0.5687], ["O", "2i", 0.0563, 0.4176, 0.3045], ["O", "2i", 0.2202, 0.8898, 0.63], ["O", "2i", 0.2353, 0.0902, 0.0129], ["O", "2i", 0.277, 0.8011, 0.3131], ["O", "2i", 0.2961, 0.71, 0.9114], ["O", "2i", 0.2875, 0.5556, 0.4808], ["O", "2i", 0.3411, 0.4976, 0.1231], ["O", "2i", 0.3671, 0.2029, 0.8139], ["O", "2i", 0.4046, 0.5344, 0.6928], ["O", "2i", 0.3832, 0.1445, 0.2208], ["O", "2i", 0.4211, 0.1588, 0.4475]], "relaxed_in": "r²SCAN", "starting_structure": "a calculated one from the Open Quantum Materials Database"}, "values": {"band_gap_eV": 5.27, "gap_type": "between opposite spins", "valence_top_at": "zone-boundary point k = (0, 0.5, −0.5)", "conduction_bottom_at": "Γ", "least_direct_gap_eV": 5.44, "least_direct_gap_at": "Γ", "band_gap_with_spin_orbit_eV": null}, "ground_state": {"method": "r²SCAN", "program": "dft", "energy_above_hull_meV_per_atom": 11, "band_gap_eV": 4.13, "magnetic_order": "ferrimagnetic", "kind_of_order_is_decided_in_this_method": false}, "notes_on_the_results": {"notes": ["The valence top is in the spin of the positive moments, and the conduction bottom in the other.", "The remaining notes are on the crystal's structure and ground state.", "The crystal lies 11 meV per atom above another structure of this formula, one from OQMD in space group P4_12_12.", "The magnetic order is undecided, since the lowest states are too close to rank with confidence. Its opposed Gd moments are equal, as in an antiferromagnet, and it counts as ferrimagnetic only because no symmetry relates their sites."]}, "run_times": {"this_property": ["HSE06 single point with band energies (44 atoms, 12 k-points, bands at 6 k-points, spin-polarised): 2.6 min on 32 vCPUs (Intel Xeon)."]}}